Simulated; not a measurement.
{"formula": "MgAgSb", "space_group": "F-43m", "property": "lattice thermal conductivity", "of": {"temperature_K": 600}, "method": {"name": "the phonons' Boltzmann equation with three-phonon, four-phonon and isotope scattering but none by electrons, and wave-like tunnelling between branches, on forces from r²SCAN+rVV10", "program": "The DFT code, phono3py 4.13 and FourPhonon 1.3, with our own scripts for the force constants", "known_error": "In our tests near 300 K, some in PBEsol, crystals that were too anharmonic for this method or had imaginary modes came out at 0.3 to 4 times the measured value."}, "notes": ["The supercells' electrons are smeared by 0.2 eV, which weakens any anomaly that comes from the Fermi surface.", "Wavevectors q are in the reciprocal axes of the conventional cell.", "The values leave out spin–orbit coupling."], "caution": "Some of these results are doubtful; see the notes after them.", "structure": {"cell": {"a": 6.484}, "sites": [["Mg", "4a", 0, 0, 0], ["Ag", "4c", 0.25, 0.25, 0.25], ["Sb", "4b", 0.5, 0.5, 0.5]], "relaxed_in": "r²SCAN+rVV10", "starting_structure": "a measured one from the Crystallography Open Database"}, "values": {"conductivity_W_per_m_K": null}, "ground_state": {"method": "r²SCAN+rVV10", "program": "dft", "energy_above_hull_meV_per_atom": 20, "magnetic_order": "none"}, "notes_on_the_results": {"notes": ["The conductivity isn't settled, since in displacements as large as thermal motion's at 600 K the cubic forces are 32.7% of the harmonic ones, and we trust force constants of the lattice at rest only up to 30%. Its phonons' widths are on average 7.3% of their frequencies. The fitted force constants give no imaginary phonon.", "The solution itself came to 1.59 W/(m K), as a mean over directions. That and the figures below may be far off, and count as no values. In our tests, crystals that were too anharmonic mostly came out at 0.4 to 0.9 times their measured conductivities, but CuI at 4 times. The force constants were fitted to the forces in 78 randomly displaced supercells, without the long-range forces of Born charges, which need a gap.", "In r²SCAN+rVV10 the crystal has no gap, or one of under 0.1 eV. Heat that electrons carry, which is most of a good metal's, is left out, and so is their scattering of phonons. In our test, InAs, InSb and black phosphorus, whose calculated gaps are under 0.1 eV, came within 13% of their measured conductivities. Cu, TiC and θ-TaN came within 15% of the lattice's part in published calculations that have that scattering, but W was 4 times as high. Al was about 2 to 3.5 times as high as published even without it. TiN, HfN, TaC and NbC, which were checked for their high values, were 4 to 9 times as high as published lattice parts.", "The heat capacity is 1.81 MJ/(m³ K). In displacements as large as classical thermal motion's, the cubic forces are 33% of the harmonic ones. The strongest bonds set that figure, which says little of a loosely held atom. Over all the modes, most of which carry little heat, the phonons' widths are on average 7.3% of their frequencies, and would be 4.6% without four-phonon scattering. Four-phonon collisions make 33% of the scattering of those that carry the heat.", "Half of the heat is carried by phonons below 39 cm⁻¹, and nine tenths below 84, in a spectrum that reaches 236 and whose widest gap runs from 153 to 177. Half is carried by free paths of over 11 nm, in modes that hold 1.3% of the heat capacity. Half is carried by phonons that are faster than 2.3 km/s, and half by those that live longer than 4.7 ps. These medians follow whichever modes still carry the heat, so more scattering can raise them.", "By frequency, in steps of 20 cm⁻¹ from zero, the shares of the heat are 12, 41, 24, 12, 3, 1 and 2%, with 5% above 140. By branch, counted from the lowest at each wavevector, the first 6 carry 23, 37, 33, 1, 1 and 1%, and the other 3 together 4%.", "These are the 8 modes with the largest shares of the heat on this mesh of 4,913 wavevectors, each with its number of equivalent wavevectors, its frequency, speed and lifetime, and their joint share: branch 3 at q = (1/17, 1/17, 1/17), ×8, 23 cm⁻¹, 4.3 km/s, 41 ps, 9.3%; branch 3 at q = (3/17, 1/17, 1/17), ×24, 39 cm⁻¹, 3.8 km/s, 9.6 ps, 3.7%; branch 3 at q = (2/17, 0, 0), ×6, 22 cm⁻¹, 3.5 km/s, 27 ps, 3.0%; branch 1 at q = (2/17, 0, 0), ×6, 14 cm⁻¹, 2.3 km/s, 63 ps, 2.8%; branch 2 at q = (2/17, 0, 0), ×6, 14 cm⁻¹, 2.3 km/s, 63 ps, 2.8%; branch 3 at q = (2/17, 2/17, 0), ×12, 35 cm⁻¹, 3.8 km/s, 13 ps, 2.7%; branch 1 at q = (3/17, 1/17, 1/17), ×24, 19 cm⁻¹, 2.3 km/s, 18 ps, 2.5%; branch 2 at q = (3/17, 1/17, 1/17), ×24, 21 cm⁻¹, 2.0 km/s, 23 ps, 2.4%. The modes nearest Γ also stand for the longer waves that the mesh misses, so their shares, and those of the lowest frequencies, depend on the mesh. The four-phonon rates are sampled at random, so the lifetime and share of a mode that is scattered mostly that way can be far off.", "It would be 47% higher without four-phonon scattering, the same with one isotope of each element, and 1% lower by relaxation times, which treat every collision as resisting the flow. Tunnelling between modes gives 10% of it, or 0.15 W/(m K), which is left out of the shares of the heat above. Our own correction for the longest sound waves, which phono3py's mesh samples poorly, gives 9% of the conductivity. In grains of 100 nm, whose walls scatter every phonon, it is 1.26 W/(m K), or 79% as much. Of the heat in those grains, tunnelling aside, half is carried below 45 cm⁻¹ and nine tenths below 98, and the lowest three branches carry 92%. Tunnelling isn't calculated again for the mean values without four-phonon scattering, with one isotope of each element and in grains, but is held at 0.15 W/(m K).", "By the fitted force constants, the lowest optical mode at Γ is 138 cm⁻¹, with 52% of its kinetic energy on Sb and 42% on Ag; and the lowest mode of the waves that double the cell, at L, is 34 cm⁻¹, moving the atoms mostly across the wavevector, with 53% of its kinetic energy on Ag and 40% on Sb. Under 40 cm⁻¹ the fit can be off by tens of cm⁻¹, and can hide a weak instability.", "At 600 K its phonons are strongly damped. Heat then also shifts their frequencies, which is left out, and can change the value by a third or more.", "A separate calculation of its harmonic spectrum, by frozen waves, found no imaginary mode at its own wavevectors.", "The remaining notes are on the crystal's structure and ground state.", "Its volume ends 9% smaller than in the measured structure from which it began, which is beyond the usual error."]}, "run_times": {"this_property": ["Drawing of randomly displaced supercells: 1 s on 4 vCPUs (AMD EPYC).", "r²SCAN+rVV10 single point, 82 runs: from 9 s (18 atoms, 36 k-points) to 2.0 min (30 atoms, 80 k-points) on 16 vCPUs, summing to 30 min.", "phono3py and FourPhonon, phonon Boltzmann transport with three-phonon scattering and randomly sampled four-phonon processes, after a fit of force constants to given forces (3 atoms, 4,913 three-phonon q-points): 83 s on 16 vCPUs (AMD EPYC).", "Together these used 8.5 vCPU-hours."]}}